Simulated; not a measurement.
{"formula": "BaCuZn", "space_group": "P-6m2", "property": "optical response and colour of a metal", "method": {"name": "r²SCAN", "program": "dft", "known_error": "In our tests on 21 metals, its reflectance near 633 nm missed the measured one by 4 percentage points in the median, but by 19 to 28 in copper, TiN and AuAl₂, and in an earlier test by 38 in VN."}, "notes": ["The spectrum is that of independent particles, without local fields or spin–orbit coupling. The free electrons' damping isn't calculated, but taken as 0.1 eV. The transitions between bands are smeared by 0.1 eV, and their lifetimes, which would smooth peaks and dips, are left out.", "A reflectance is a flat surface's at normal incidence, and the colour is that of its mirror reflection in daylight. They and ε are means over polarisations. The film is free-standing and has that mean ε, and the sunlight is AM1.5G. The sphere is far smaller than the wavelength, and a value for a range is a mean over photon energy.", "r²SCAN puts the filled d bands of Cu too high, so any transitions from them begin too low, in a true metal by some tenths of an eV.", "The lowest plasmon is taken as the first energy at which ε₁ rises through zero with an ε₂ under 2, or under 5 if that zero is sharp. The strongest peak of energy loss can lie far higher."], "structure": {"cell": {"a": 4.46, "c": 4.589}, "sites": [["Ba", "1a", 0, 0, 0], ["Cu", "1d", "1/3", "2/3", 0.5], ["Zn", "1f", "2/3", "1/3", 0.5]], "relaxed_in": "r²SCAN", "starting_structure": "a calculated one from the Alexandria database"}, "values": {"unscreened_plasma_energy_of_free_electrons_eV": 4.84, "least_unscreened_plasma_energy_over_polarisations_eV": 4.07, "polarisation_of_plasmon_and_onset": "across c", "lowest_plasmon_eV": 7.36, "interband_onset_eV": null, "reflectance_percent": {"450 nm": 55, "550 nm": 64, "633 nm": 70, "650 nm": 70}, "permittivity_at_633_nm": {"ε1": -12, "ε2": 10}, "interband_ε2": {"0.5 eV": 36, "0.75 eV": 31, "1 eV": 37, "1.25 eV": 32, "1.5 eV": 15, "2 eV": 9.5, "3 eV": 5.0, "5 eV": 2.3}, "plasmonic_quality_−ε1/ε2_at_633_nm": 1.1, "colour_CIELAB": {"L*": 84, "a*": -1, "b*": 9, "C*": 9}, "sunlight_absorbed_by_an_opaque_piece_percent": 33, "daylight_through_a_10_nm_film_percent": 42, "width_of_hyperbolic_range_eV": 0.0, "absorption_of_a_small_sphere_in_water_um2_per_um3": {"400 to 700 nm": 33, "700 to 1350 nm": 5.6}, "mean_interband_ε2_from_800_to_2500_nm": 30}, "ground_state": {"method": "r²SCAN", "program": "dft", "energy_above_hull_meV_per_atom": 56, "magnetic_order": "none"}, "notes_on_the_results": {"notes": ["The free electrons' plasma energy is 4.84 eV (5.2 across c and 4.1 along c). The plasmon is given for light polarised across c, where the crystal conducts best. With the transitions between bands, the lowest plasmon lies at 7.36 eV, where that polarisation's ε₁ rises through zero and ε₂, with the free electrons' part, is 1.5. By axis, the lowest plasmons are: 7.36 eV across c and 4.62 eV (a zero at 2.72 eV is too damped) along c.", "Up to 8 eV, the mean ε₂ of the transitions between bands has local peaks of 39 at 1.1 eV, 5.9 at 3.7 eV and 4.1 at 5.5 eV. For light polarised across c, the ε₂ of the transitions between bands is already over 1 at 0.3 eV, the lowest energy that is looked at, so no onset is given. A clear window, in which it stays under 1 just above the plasmon, is looked for only where the plasmon lies under 5 eV.", "At 633 nm, by axis, ε is −15 + 12i across c and −5.8 + 6.5i along c. Depending on the polarisation, it reflects 74% across c and 60% along c, a contrast of 14 points.", "Between 0.5 and 5 eV, a small sphere of it in water absorbs with its most prominent peak at 4.30 eV, where its cross-section for each volume is 148 μm² per μm³ and ε is −2.7 + 2.7i for the polarisation that absorbs most. The sphere's plasmon needs ε₁ near −3.5 and a small ε₂.", "From 4.62 eV to 5.49 eV, ε₁ is negative for one polarisation and positive for another, and that is the widest of several such stretches. But to count as hyperbolic it has to be larger in size than ε₂ in both, and no such range is 0.05 eV wide. Within that stretch it comes nearest at 4.96 eV, where ε is −1.6 + 2.2i across c and 2.1 + 2.7i along c."]}, "run_times": {"this_property": ["r²SCAN single point with independent-particle optics (3 atoms, 10×10×10 k-mesh, 50 bands, k·p interpolation between the k-points): 33 s on 4 vCPUs (AMD EPYC)."]}}